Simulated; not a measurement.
{"formula": "K3Ta2AsSe11", "space_group": "Cc", "property": "the gap in a hybrid made for molecules, with unscreened exchange at long range", "method": {"name": "a long-range corrected hybrid, starting from the crystal as relaxed in r²SCAN+rVV10", "program": "dft", "settings": {"hybrid": "CAM-B3LYP"}, "run_in": "CAM-B3LYP", "as_run": ["The DFT code calculated the crystal as relaxed in r²SCAN+rVV10, with no atom moved, in CAM-B3LYP, which has 19% exact exchange at short range and 65% at long range, with parameters fitted to molecules."], "in_general": "CAM-B3LYP (Yanai et al., 2004) and LC-ωPBE (Vydrov and Scuseria, 2006) lack a crystal's screening. Spin–orbit coupling and zero-point motion are left out. Allowing for those, in our tests CAM-B3LYP's gaps were 1 to 3 eV too wide in semiconductors and main-group oxides, and LC-ωPBE's 4 to 5, reaching 5 and 7 with partly filled d shells. CAM-B3LYP was within about 1 eV in alkali halides and alkaline-earth fluorides. The DFT code gives the levels and the moments. Our own scripts find the band edges, taking levels between the k-mesh's points from a like hybrid of shorter range."}, "notes": ["The DFT code calculated the crystal as relaxed in r²SCAN+rVV10, with no atom moved, in CAM-B3LYP, which has 19% exact exchange at short range and 65% at long range, with parameters fitted to molecules."], "values": {"band_gap_by_CAM-B3LYP_in_eV": 4.62}, "structure": {"cell": {"a": 14.902, "b": 12.882, "c": 9.946, "beta": 100.61}, "sites": [["K", "4a", 0, 0.0674, 0], ["K", "4a", 0.1174, 0.417, 0.7547], ["K", "4a", 0.2431, 0.0751, 0.6626], ["Ta", "4a", 0.1988, 0.2286, 0.2728], ["Ta", "4a", 0.3832, 0.2921, 0.0878], ["As", "4a", 0.4604, 0.1495, 0.8173], ["Se", "4a", 0.0372, 0.1703, 0.6742], ["Se", "4a", 0.087, 0.3117, 0.0724], ["Se", "4a", 0.1174, 0.3497, 0.4268], ["Se", "4a", 0.1271, 0.076, 0.3299], ["Se", "4a", 0.2031, 0.2019, 0.0127], ["Se", "4a", 0.2986, 0.4656, 0.0264], ["Se", "4a", 0.3078, 0.4062, 0.2521], ["Se", "4a", 0.332, 0.248, 0.4838], ["Se", "4a", 0.3683, 0.1554, 0.2945], ["Se", "4a", 0.3915, 0.3159, 0.8284], ["Se", "4a", 0.395, 0.0922, 0.0123]], "relaxed_in": "r²SCAN+rVV10", "starting_structure": "a measured one from the Crystallography Open Database"}, "notes_on_the_results": {"notes": ["Band gap (CAM-B3LYP): 4.62 eV, indirect, from a point near k = (0.44, 0, 0.27) to a point near k = (0.85, 0, −0.58). At their nearest, the two edges' k-points lie 0.21 Å⁻¹ apart. The least direct gap is 4.68 eV, at a point near k = (0.73, 0.07, −0.58). r²SCAN+rVV10's own gap is 1.45 eV, from a point near k = (0, 0.65, 0) to a point near k = (0.85, 0, −0.58), and its least direct gap is 1.50 eV. Here k is in the reciprocal axes of the conventional cell."]}, "run_times": {"this_calculation": ["CAM-B3LYP single point (34 atoms, 9 k-points): 5.7 min on 32 vCPUs (Intel Xeon).", "The DFT code, double-range-separated hybrid single point with band energies (34 atoms, 9 k-points, bands at 8 k-points): 7.3 min on 32 vCPUs (AMD EPYC).", "Together these used 7.0 vCPU-hours."]}}